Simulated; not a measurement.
{"formula": "ZrCuGe2", "space_group": "P4/nmm", "property": "relaxed structure and formation energy", "method": {"name": "r²SCAN", "program": "dft", "known_error": "On alloys and other crystals with few anions or none in our tests, it missed measured formation enthalpies by 0.05 eV per atom and volumes by 1.5% on average."}, "notes": ["A learned potential took the relaxation's first steps, and DFT finished it. No distortion of lower symmetry was looked for, except any that an order of spins or orbitals brings, so the crystal may be unstable against one.", "The hull is built from a list of measured and predicted phases of these elements, in the same method. Most of those were relaxed by a learned potential and then loosely by DFT, which in a few left the potential's cell as it was.", "In our tests the cohesive energies of 22 transition metals missed by 0.4 eV per atom on average, and a compound carries its elements' errors in proportion.", "The states at the Fermi level are averaged over about 0.1 eV.", "A label such as Ge1 counts that element's sites, in the structure's order.", "The formation energy is relative to ω-Zr (lower in r²SCAN than its usual form), fcc Cu and diamond Ge.", "Our list of phases has no other structure of this formula, so none was compared."], "structure": {"origin_choice": 2, "cell": {"a": 3.787, "c": 9.201}, "sites": [["Zr", "2c", 0.25, 0.25, 0.2624], ["Cu", "2a", 0.75, 0.25, 0], ["Ge", "2b", 0.75, 0.25, 0.5], ["Ge", "2c", 0.25, 0.25, 0.8293]], "relaxed_in": "r²SCAN", "before_relaxation": {"source": "a calculated one from the Materials Project", "space_group": "P4/nmm", "origin_choice": 2, "cell": {"a": 3.788, "c": 9.183}, "sites": [["Zr", "2c", 0.25, 0.25, 0.2629], ["Cu", "2a", 0.75, 0.25, 0], ["Ge", "2b", 0.75, 0.25, 0.5], ["Ge", "2c", 0.25, 0.25, 0.8296]]}}, "values": {"formation_energy_eV_per_atom": -0.508, "energy_above_hull_meV_per_atom": 0, "cohesive_energy_eV_per_atom": 4.84, "band_gap_eV": 0.0, "states_at_fermi_level_per_eV_per_atom": 0.4, "unenhanced_sommerfeld_coefficient_mJ_per_K2_per_mol_of_atoms": 0.95, "density_g_per_cm3": 7.55, "volume_Å3_per_atom": 16.5, "magnetic_order": "none", "dimensions_of_bonding": 3, "is_polar": false, "nearest_neighbours_Å": {"Cu–Ge": 2.46, "Ge–Ge": 2.68, "Zr–Ge": 2.81}, "neighbours": {"Zr": "8 Ge (4 at 2.81 and 4 at 2.89 Å) and 4 Cu at 3.07 Å [distorted cuboctahedron]", "Cu": "4 Ge at 2.46 Å, 4 Cu at 2.68 Å and 4 Zr at 3.07 Å [cuboctahedron]", "Ge1": "4 Ge at 2.68 Å and 4 Zr at 2.89 Å", "Ge2": "4 Cu at 2.46 Å and 4 Zr at 2.81 Å"}, "shortest_distances_of_other_pairs_Å": {"Zr–Zr": 3.79}, "lowest_mixture_of_other_formulas": [{"formula": "Zr2CuGe4", "space_group": "Cmcm", "share_of_atoms": 0.875, "formation_energy_eV_per_atom": -0.564, "structure_is_from": "the Materials Project"}, {"formula": "Cu", "share_of_atoms": 0.125}], "energy_above_that_mixture_meV_per_atom": -15}, "notes_on_the_results": {"notes": ["The relaxed crystal is itself among the listed phases, one from the Materials Project, and the Materials Project or the COD lists a sample in its space group.", "No lower state came from starting with parallel or opposed spins."]}, "run_times": {"relaxation_and_ground_state": ["r²SCAN single point, 9 runs: from 4 s (8 atoms, 256 k-points, light settings) to 46 s (8 atoms, 256 k-points, spin-polarised, light settings) on 4 vCPUs (AMD EPYC), summing to 3.1 min.", "r²SCAN single point, 2 runs (16 atoms, 128 k-points, spin-polarised, light settings): 20 to 33 s each on 16 vCPUs.", "r²SCAN relaxation (8 atoms, 294 k-points, 7 steps): 66 s on 4 vCPUs (AMD EPYC).", "r²SCAN single point with band energies (8 atoms, 384 k-points, bands at 160 k-points): 30 s on 4 vCPUs (AMD EPYC).", "Together these used 33 vCPU-minutes."]}}